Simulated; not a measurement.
{"formula": "RbSrVCl6", "space_group": "P312", "property": "effective masses", "method": {"name": "r²SCAN+U+rVV10 without spin–orbit coupling or phonons, as the bare bands' conductivity masses, averaged over each edge's carriers at 300 K", "program": "The DFT code and BoltzTraP2 26.3.1"}, "notes": ["A carrier's mass is the harmonic mean over directions.", "The distance to the next band is the least at one k-point, among the states within 0.1 eV of the edge.", "A density-of-states mass is that of one band with both spins which would hold as many carriers.", "The moments are held in their order, which a real crystal may have lost at 300 K. Another order, even of nearly the same energy, can halve or double a heavy mass.", "These masses can depend strongly on the U, and with the same U two codes differed by a quarter in one of our tests. Real carriers in such a crystal may hop as small polarons, which are left out.", "The remaining notes are on the crystal's structure and ground state.", "In our tests on five chlorides and bromides, the gap in r²SCAN with a U was up to 1.5 eV too narrow.", "r²SCAN+U+rVV10 can choose the wrong magnetic order, or give one to a crystal that really has none."], "caution": "Some of these results are doubtful; see the notes after them.", "values": {"electron_mass_mₑ": 13, "electron_masses_by_direction_mₑ": {"in the ab plane": 21, "along c": 7.3}, "electron_density_of_states_mass_mₑ": 5.3, "effective_density_of_conduction_states_at_300_K_per_cm3": 3.1e+20, "conduction_bottom_at": "Γ", "distance_to_the_next_conduction_band_of_its_spin_eV": 1.48, "distance_to_the_conduction_bottom_of_the_other_spin_eV": 1.22, "hole_mass_mₑ": 13, "hole_masses_by_direction_mₑ": {"in the ab plane": 14, "along c": 13}, "hole_density_of_states_mass_mₑ": 7.9, "effective_density_of_valence_states_at_300_K_per_cm3": 5.6e+20, "valence_top_at": "M", "distance_to_the_next_valence_band_of_its_spin_eV": 0.0, "distance_to_the_valence_top_of_the_other_spin_eV": 1.01}, "structure": {"cell": {"a": 6.986, "c": 6.704}, "sites": [["Rb", "1a", 0, 0, 0], ["Sr", "1d", "1/3", "2/3", 0.5], ["V", "1f", "2/3", "1/3", 0.5], ["Cl", "6l", 0.3908, 0.0504, 0.7092]], "relaxed_in": "r²SCAN+U+rVV10 (U = 1 eV on V)", "starting_structure": "a calculated one from the Alexandria database"}, "ground_state": {"method": "r²SCAN+U+rVV10", "program": "dft", "energy_above_hull_meV_per_atom": 74, "magnetic_order": "ferromagnetic", "kind_of_order_is_decided_in_this_method": false}, "notes_on_the_results": {"notes": ["The gap of these bands, 1.58 eV, is well under HSE06's, 3.05, but HSE06 can overstate the gaps of such compounds, so either may be the nearer.", "The remaining notes are on the crystal's structure and ground state.", "The magnetic order is undecided, since the lowest states are too close to rank with confidence.", "The gap depends on the order: in r²SCAN+U+rVV10 and on the same k-points, another state, with opposed spins and no net moment, has a gap that is 0.07 eV wider."], "on_the_method": {"known_error": "We have no test on magnets or on bands as narrow as its electrons' and holes', whose masses depend strongly on the functional and the U, and whose real carriers often hop as small polarons."}}, "run_times": {"this_property": ["r²SCAN+U+rVV10 single point with band energies, 4 runs (9 atoms, 192 k-points, spin-polarised): from 21 s (bands at 99 k-points) to 59 s (bands at 320 k-points) on 16 vCPUs (Intel Xeon), summing to 2.9 min.", "BoltzTraP2, band interpolation and Boltzmann transport (9 atoms, 3 bands, 93 irreducible k-points): 4 s on 4 vCPUs (AMD EPYC).", "Together these used 47 vCPU-minutes."]}}